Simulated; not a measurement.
{"formula": "Cs4PbO4", "space_group": "P2_1/c", "property": "surface energy and band edges", "of": {"face": "(1 0 0)", "termination": "CsO, with Cs at 0.95 Å beneath it as cut"}, "method": {"name": "r²SCAN+rVV10 on a slab, with HSE06 for the band edges that are marked so", "program": "dft", "known_error": "In our tests on ten faces, ionisation energies were on average 0.4 eV off in HSE06 and 0.8 in r²SCAN, and up to 1.1 and 1.7 too low (MgO), and seven faces' affinities 0.3 and 0.4 eV off on average, and up to 0.9 and 1.2; the surface energy is untested."}, "notes": ["The cut breaks 14.2 Cs–O (2.81 to 3.14 Å) bonds per nm², for the two new faces together.", "The slab is bare and stoichiometric. A learned potential (PET-OMat) chose its cut and starting positions, from which r²SCAN+rVV10 relaxed it, with its middle held. A reconstruction may have been missed.", "The remaining notes are on the crystal's structure and ground state.", "The gap in r²SCAN+rVV10 is typically 20 to 30% too narrow, by our tests."], "caution": "The crystal's structure or ground state is in some doubt; see the notes after the results.", "structure": {"cell": {"a": 11.854, "b": 7.273, "c": 11.62, "beta": 111.54}, "sites": [["Cs", "4e", 0.0682, 0.0759, 0.2119], ["Cs", "4e", 0.1568, 0.6155, 0.0713], ["Cs", "4e", 0.3772, 0.6778, 0.8942], ["Cs", "4e", 0.4161, 0.1818, 0.7852], ["Pb", "4e", 0.2376, 0.1188, 0.9879], ["O", "4e", 0.0727, 0.2271, 0.9787], ["O", "4e", 0.2024, 0.5203, 0.3216], ["O", "4e", 0.3239, 0.5447, 0.6438], ["O", "4e", 0.3523, 0.1581, 0.5001]], "relaxed_in": "r²SCAN+rVV10", "starting_structure": "a calculated one from the Materials Project", "slab": {"atoms": 72, "thickness_A": 22.1, "surface_cell": {"a": 7.27, "b": 11.62, "gamma": 90.0}}}, "values": {"surface_energy_J_per_m2": 0.36, "ionisation_energy_eV": 3.61, "electron_affinity_eV": 1.2, "ionisation_energy_hse06_eV": 4.24, "electron_affinity_hse06_eV": 0.86, "gap_at_face_eV": 2.41, "tensile_surface_stress_averaged_over_directions_N_per_m": 0.4, "outer_atoms_move_out_from_slab_middle_A": {"O": -0.08, "Cs": 0.14}}, "ground_state": {"method": "r²SCAN+rVV10", "program": "dft", "energy_above_hull_meV_per_atom": 0, "magnetic_order": "none"}, "notes_on_the_results": {"notes": ["The values leave out spin–orbit coupling, which takes the crystal's gap from 2.41 to 2.42 eV, and can move both band edges.", "Another cut of this face gives 0.27 J/m².", "The remaining notes are on the crystal's structure and ground state.", "Only estimates put some other structures of this formula higher, so one may still be lower. They rest partly on a stored DFT result in the DFT code's r²SCAN, shifted by a fit to the scale of the DFT code's r²SCAN+rVV10, and partly on a structure that a learned potential relaxed, and DFT didn't."]}, "run_times": {"this_property": ["The learned potential PET-OMat, first guess at the structure, which DFT may not use (36 atoms): 14 s on 4 vCPUs (AMD EPYC).", "The learned potential PET-OMat, screening and relaxations of candidate slabs, 4 runs: from 77 s (at most 128 atoms, 1 face) to 14 min (at most 128 atoms, 14 faces) on 16 vCPUs (AMD EPYC), summing to 27 min.", "r²SCAN+rVV10 relaxation in a fixed cell, 10 runs (cell with vacuum): from 22 s (36 atoms, 6 k-points, 6 steps) to 4.0 min (108 atoms, 3 k-points, 9 steps) on 16 vCPUs, summing to 16 min.", "r²SCAN+rVV10 single point, 17 runs: from 10 s (36 atoms, 4 k-points, cell with vacuum) to 3.0 min (108 atoms, 6 k-points, cell with vacuum) on 16 vCPUs, summing to 12 min.", "r²SCAN+rVV10 single point with band energies, 7 runs: from 8 s (36 atoms, 12 k-points, bands at 1 k-point) to 4.8 min (108 atoms, 6 k-points, bands at 11 k-points, cell with vacuum) on 16 vCPUs, summing to 15 min.", "HSE06 single point (36 atoms, 9 k-points): 20 s on 32 vCPUs (AMD EPYC).", "HSE06 single point, 4 runs (cell with vacuum): from 42 s (36 atoms, 4 k-points) to 92 s (72 atoms, 2 k-points) on 16 vCPUs, summing to 4.3 min.", "Together these used 20 vCPU-hours.", "These runs were for 5 cuts of its faces together."]}}